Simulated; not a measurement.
{"material": "amorphous Hf₂Lu₂O₇ on GaN", "family": "amorphous insulators on GaN and silicon carbide", "design": {"channel": "GaN", "host": "Hf", "guest": "Lu", "share": 0.5, "nitrogen": 0}, "what": "band alignment of amorphous Hf₂Lu₂O₇ on GaN(0001)", "method": "The line-up is the mean of 10 stacks in r²SCAN, and the insulator's edges are the median of 6 vibrating cells in dielectric-dependent PBE0. All were quenched with the learned potential PET-MAD. The channel's edges are HSE06's, with spin–orbit coupling. The code is our DFT code, but for the channel's lattice and spin–orbit shift and the permittivity, which are VASP's. The interfaces are abrupt, with no interlayer. A stack has a gap if r²SCAN gives it over 0.3 eV at its one k-point. The others are averaged in, and the barriers are unsound if they are the majority. The optical permittivity is from r²SCAN in VASP.", "check_against_measurements": {"summary": "Barriers for holes were compared with 18 photoemission values from three groups, mostly of simple oxides on GaN. A change of insulator within one group's values was 0.63 eV off, against 1.03 eV for predicting no change, but among the metal oxides alone it was hardly better than predicting no change. Barriers for electrons failed the same check (1.6 eV off, no better than no change), and oxynitrides, the interface's own dipole and the other properties are unchecked.", "properties": {"barrier for holes": {"bar": "missed, with an error in a change of 0.63 eV, where 0.5 was allowed and predicting no change gives 1.03", "least_change_taken_as_resolved": "0.65 eV"}}, "failed": {"barrier for electrons": "an error in a change of 1.63 eV, against a bar of 0.50 and 1.60 for predicting no change"}}, "known_limit": "Against 12 measured cases on GaN and SiC, ten of this method's conduction edges were within about 0.8 eV, as often high as low. MgO's was about 3 eV too low, and that of an oxide of Al and Ti 1.5 eV too high. So a change in the barrier for electrons between insulators was no better than predicting none.", "caveats": ["By our own rule, a cell is partly crystallised if its cations' strongest Bragg peak is over half a perfect crystal's. Glassy ones have 0.15 to 0.4 of it, and some lie between.", "The hybrid's gaps of these glasses can miss those of real films by about 2 eV either way. Silica's is 9.9 eV against a measured 8.9 (Afanas'ev and Stesmans, 2000), and MgO's barriers on GaN are 2.3 eV for holes and 0.1 for electrons, against a measured 1.2 and 2.8 (Supardan and colleagues, 2019)."], "against_photoemission": "This very pair wasn't compared. In the check's HfO₂ on GaN, the barrier for holes is 0.31 eV above the median of 2 series of measurements (whose values span 1.3 eV). This design may miss by another amount.", "percent_of_stacks_with_a_gap": 100.0, "channel_gap_ev": 3.154, "values": {"electron_barrier_ev": 1.788, "hole_barrier_ev": 1.087, "insulator_gap_ev": 6.029, "density_g_cm3": 9.002, "optical_permittivity": 3.816}, "standard_errors_of_sampling": {"electron_barrier_ev": 0.094, "hole_barrier_ev": 0.103, "insulator_gap_ev": 0.044, "density_g_cm3": 0.067, "optical_permittivity": 0.022}, "partly_crystallised_but_counted_with_the_rest": {"stacks": "0 of 10", "cells_of_the_glass": "0 of 6"}, "definitions": "The barrier for holes is the channel's valence edge less the insulator's, and that for electrons is the insulator's conduction edge less the channel's. By our own rule, the glass's valence edge passes over one filled level for every 20 anions, which in oxides usually puts it 0.2 to 0.7 eV under the highest, and with nitrogen can put it further. Its conduction edge passes over up to as many empty levels that are spread over fewer than ten atoms.", "run_times": ["r²SCAN and HSE06 on the channel's crystal in our DFT code (4 atoms): 11 s on 16 vCPUs (Intel Xeon).", "melt, quench and vibrations of the glass with PET-MAD, 6 runs (99 atoms): 1,200 to 2,535 s each on 4 vCPUs (AMD EPYC, Intel Xeon).", "r²SCAN relaxation of the glass in our DFT code, 6 runs (99 atoms): 207 to 644 s each on 16 vCPUs (AMD EPYC, Intel Xeon).", "levels of the glass in our DFT code, once with HSE06 and twice with dielectric-dependent PBE0, 6 runs (99 atoms): 538 to 1,775 s each on 16 vCPUs (AMD EPYC, Intel Xeon).", "melt and quench of the insulator on the channel with PET-MAD, 10 runs (287 atoms): 1,375 to 1,988 s each on 16 vCPUs (AMD EPYC).", "r²SCAN relaxation of the stack in our DFT code, 10 runs (377 atoms): 572 to 1,233 s each on 16 vCPUs (AMD EPYC, Intel Xeon)."]}